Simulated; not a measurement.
{"formula": "Sr5Rh2Zn5", "space_group": "C2/m", "property": "relaxed structure and formation energy", "method": {"name": "r²SCAN", "program": "dft", "known_error": "On alloys and other crystals with few anions or none in our tests, it missed measured formation enthalpies by 0.05 eV per atom and volumes by 1.5% on average. Its competing phases and elements may have used any of our builds. Put on one zero, their energies agreed within 0.13 meV per atom in nine of ten, but about one magnetic run in fifty ended in another state."}, "notes": ["A learned potential took the relaxation's first steps, and DFT finished it. No distortion of lower symmetry was looked for, except any that an order of spins or orbitals brings, so the crystal may be unstable against one.", "The hull is built from a list of measured and predicted phases of these elements, in the same method. Most of those were relaxed by a learned potential and then loosely by DFT, which in a few left the potential's cell as it was.", "In our tests the cohesive energies of 22 transition metals missed by 0.4 eV per atom on average, and a compound carries its elements' errors in proportion.", "The states at the Fermi level are averaged over about 0.1 eV.", "A label such as Sr1 counts that element's sites, in the structure's order.", "The formation energy is relative to fcc Sr (ferromagnetic in r²SCAN, unlike the real metal; the moments lower that metal by about 8 meV per Sr atom), fcc Rh and hcp Zn.", "Our list of phases has no other structure of this formula, so none was compared."], "values": {"formation_energy_eV_per_atom": -0.285, "energy_above_hull_meV_per_atom": 48, "cohesive_energy_eV_per_atom": 2.55, "band_gap_eV": 0.0, "states_at_fermi_level_per_eV_per_atom": 0.51, "unenhanced_sommerfeld_coefficient_mJ_per_K2_per_mol_of_atoms": 1.21, "density_g_per_cm3": 4.95, "volume_Å3_per_atom": 27.12, "magnetic_order": "none", "dimensions_of_bonding": 3, "is_polar": false, "nearest_neighbours_Å": {"Rh–Zn": 2.48, "Zn–Zn": 3.02, "Sr–Rh": 3.17, "Sr–Zn": 3.18}, "neighbours": {"Sr1": "4 Rh at 3.22 Å and 6 Zn (2 at 3.26 and 4 at 3.37 Å)", "Sr2": "3 Rh (1 at 3.17 and 2 at 3.23 Å), 7 Zn at 3.21 to 3.45 Å and 3 Sr (1 at 3.84 and 2 at 3.93 Å)", "Sr3": "7 Zn at 3.18 to 3.67 Å, 1 Rh at 3.24 Å and 1 Sr at 3.84 Å", "Rh": "3 Zn (1 at 2.48 and 2 at 2.49 Å) and 6 Sr at 3.17 to 3.24 Å", "Zn1": "2 Zn at 3.02 Å (180° apart) and 8 Sr (4 at 3.45 and 4 at 3.67 Å)", "Zn2": "2 Rh at 2.49 Å (117° apart), 1 Zn at 3.02 Å and 6 Sr at 3.18 to 3.26 Å", "Zn3": "1 Rh at 2.48 Å and 7 Sr at 3.26 to 3.48 Å"}, "lowest_mixture_of_other_formulas": [{"formula": "Sr2RhZn", "space_group": "R3m", "share_of_atoms": 0.583, "formation_energy_eV_per_atom": -0.373, "structure_is_from": "Alexandria"}, {"formula": "SrZn2", "space_group": "Imma", "share_of_atoms": 0.312, "formation_energy_eV_per_atom": -0.246, "structure_is_from": "the Materials Project"}, {"formula": "SrRhZn3", "space_group": "P4/nmm", "share_of_atoms": 0.104, "formation_energy_eV_per_atom": -0.376, "structure_is_from": "OQMD"}], "energy_above_that_mixture_meV_per_atom": 48}, "structure": {"cell": {"a": 16.401, "b": 4.258, "c": 12.076, "beta": 129.5}, "sites": [["Sr", "2a", 0, 0, 0], ["Sr", "4i", 0.3035, 0, 0.4212], ["Sr", "4i", 0.3835, 0, 0.1839], ["Rh", "4i", 0.3885, 0, 0.7413], ["Zn", "2c", 0, 0, 0.5], ["Zn", "4i", 0.0691, 0, 0.3201], ["Zn", "4i", 0.2948, 0, 0.8403]], "relaxed_in": "r²SCAN", "before_relaxation": {"source": "a calculated one from the Alexandria database", "space_group": "C2/m", "cell": {"a": 16.376, "b": 4.343, "c": 12.132, "beta": 129.74}, "sites": [["Sr", "2a", 0, 0, 0], ["Sr", "4i", 0.3027, 0, 0.4216], ["Sr", "4i", 0.3818, 0, 0.1802], ["Rh", "4i", 0.3897, 0, 0.7416], ["Zn", "2c", 0, 0, 0.5], ["Zn", "4i", 0.0669, 0, 0.3204], ["Zn", "4i", 0.2923, 0, 0.8386]]}}, "notes_on_the_results": {"notes": ["The relaxed crystal is itself among the listed phases, one from Alexandria.", "No lower state came from starting with parallel spins."]}, "run_times": {"relaxation_and_ground_state": ["The learned potential PET-MAD, first guess at the structure, which DFT may not use (12 atoms): 16 s on 4 vCPUs (AMD EPYC).", "r²SCAN single point, 2 runs (12 atoms): 18 s (120 k-points, light settings) and 47 s (36 k-points, spin-polarised) on 4 vCPUs (AMD EPYC).", "r²SCAN single point, 3 runs (12 atoms): from 11 s (120 k-points, spin-polarised, light settings) to 15 s (300 k-points) on 16 vCPUs (AMD EPYC), summing to 41 s.", "r²SCAN relaxation (12 atoms, 135 k-points, 5 steps): 17 s on 16 vCPUs (AMD EPYC).", "r²SCAN single point with band energies (12 atoms, 135 k-points, bands at 180 k-points): 22 s on 16 vCPUs (AMD EPYC).", "Together these used 27 vCPU-minutes."]}}